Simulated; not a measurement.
{"formula": "Gd2SiI2", "space_group": "P-3m1", "property": "electric field gradients and quadrupole couplings", "method": {"name": "r²SCAN+rVV10", "program": "dft", "known_error": "In our tests on 74 crystals, none a known magnet or with a U, 83 quadrupole couplings lay typically 10% from the measured ones, but small ones can be far off, and in four salts with nearly degenerate d orbitals Fe's Mössbauer splittings were mostly 1.6 to 3 times too large."}, "notes": ["The gradients are for atoms at rest. Vzz is the tensor's principal value of largest size. A coupling is the size of eQVzz/h, for the isotope's tabulated quadrupole moment Q (Stone, IAEA, INDC(NDS)-0833, 2021).", "Spin–orbit coupling is left out, which can move the gradients at and beside Gd and I. In our tests it moved some heavy elements' by next to nothing, and Bi's in Bi₂Se₃ by over half.", "The gradient at Gd is less sure than the known error says: in our tests on three metals, Gd's was 0.4 to 1.6 times the measured one.", "The gradients are those of the magnetic state, whose order, uneven filling of the orbitals or slight distortion can give a site a gradient or an asymmetry that the structure's symmetry forbids. Where it makes a site's atoms differ, the largest is given. An NQR line leaves out the hyperfine field of that order, which would split it.", "The remaining notes are on the crystal's structure and ground state.", "r²SCAN+rVV10 can choose the wrong magnetic order, or give one to a crystal that really has none."], "caution": "The crystal's structure or ground state is in some doubt; see the notes after the results.", "structure": {"cell": {"a": 4.239, "c": 10.657}, "sites": [["Gd", "2d", "1/3", "2/3", 0.1482], ["Si", "1a", 0, 0, 0], ["I", "2d", "1/3", "2/3", 0.6627]], "relaxed_in": "r²SCAN+rVV10", "starting_structure": "a calculated one from the Open Quantum Materials Database"}, "values": {"sites": {"Gd": {"Vzz_1e21_V_per_m2": 0.132, "asymmetry": 0.7, "isotope": "155Gd", "quadrupole_coupling_size_MHz": 4.05, "highest_NQR_line_MHz": 2.18}, "Si": {"Vzz_1e21_V_per_m2": -0.093, "asymmetry": 0.28}, "I": {"Vzz_1e21_V_per_m2": 1.38, "asymmetry": 0.08, "Vzz_axis": "along c", "isotope": "127I", "quadrupole_coupling_size_MHz": 23.0, "highest_NQR_line_MHz": 6.89}}}, "ground_state": {"method": "r²SCAN+rVV10", "program": "dft", "energy_above_hull_meV_per_atom": 0, "magnetic_order": "antiferromagnetic"}, "notes_on_the_results": {"notes": ["By Löwdin's projections, I's p orbital along the axis of Vzz holds 1.75 electrons, and the two across it 1.76 each on average. These counts move charge from anions to cations, so they compare only between sites with like neighbours, and to about 0.03 electron. In our tests an imbalance of under 0.2 electron followed the gradient poorly.", "The remaining notes are on the crystal's structure and ground state.", "In r²SCAN+rVV10, a gap as narrow as this crystal's is often half the real one, or less."]}, "run_times": {"this_property": ["r²SCAN+rVV10 single point with electric field gradients (10 atoms, 288 k-points, spin-polarised): 95 s on 16 vCPUs (Intel Xeon).", "r²SCAN+rVV10 single point (10 atoms, 288 k-points, spin-polarised): 1.8 min on 16 vCPUs (Intel Xeon).", "Together these used 54 vCPU-minutes."]}}